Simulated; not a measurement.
{"formula": "Cs3Tl3GeBr8", "space_group": "R-3m", "property": "spin–orbit splittings at the band edges", "method": {"name": "r²SCAN with spin–orbit coupling", "program": "dft", "known_error": "In our tests on 11 semiconductors with no atom heavier than tellurium, r²SCAN's split-off energies were typically 5% under the measured ones (in Carrier and Wei, arXiv:cond-mat/0403409), while its gaps are usually too narrow, and its spin splittings have had only one test against measurement (Sakano et al., arXiv:1205.3005)."}, "notes": ["The bands, and so the gap, were made self-consistent with spin–orbit coupling, with no atom moved.", "The crystal has an inversion, which with time reversal keeps every level twofold, so no band's spins are split.", "Coordinates of k are in the reciprocal axes of the conventional cell.", "The remaining notes are on the crystal's structure and ground state.", "Without spin–orbit coupling, the gap in r²SCAN+rVV10 of a halide of Tl or Pb is typically about 10% too narrow.", "With spin–orbit coupling a gap in r²SCAN+rVV10 is usually too narrow, so it needn't be nearer the real one than the gap without."], "values": {"r²SCAN_gap_without_the_coupling_eV": 3.29, "r²SCAN_gap_with_the_coupling_eV": 3.13, "valence_top_at": "near k = (0.25, 0.5, 0.5)", "conduction_bottom_at": "zone-boundary point k = (0.5, 0, 0.5)", "valence_spin_splitting_meV": 0, "valence_spin_splitting_coefficient_α_eV_Å": 0, "conduction_spin_splitting_meV": 0, "conduction_spin_splitting_coefficient_α_eV_Å": 0}, "structure": {"cell": {"a": 9.935, "c": 22.115}, "sites": [["Cs", "9d", 0.5, 0, 0.5], ["Tl", "9e", 0.5, 0, 0], ["Ge", "3b", 0, 0, 0.5], ["Br", "6c", 0, 0, 0.2588], ["Br", "18h", 0.1353, 0.8647, 0.5744]], "relaxed_in": "r²SCAN+rVV10", "starting_structure": "a calculated one from the Alexandria database"}, "ground_state": {"method": "r²SCAN+rVV10", "program": "dft", "energy_above_hull_meV_per_atom": 78, "magnetic_order": "none"}, "notes_on_the_results": {"notes": ["Without the coupling, neither edge is a threefold level that lies clear of the other bands, so no split-off energy is given."]}, "run_times": {"this_property": ["r²SCAN single point, 2 runs (15 atoms): 9 s (16 k-points) and 21 s (4×4×4 k-mesh) on 4 vCPUs (Intel Xeon).", "r²SCAN single point with band energies, 2 runs (15 atoms, 16 k-points): 12 s (bands at 42 k-points) and 29 s (bands at 28 k-points) on 16 vCPUs (Intel Xeon).", "r²SCAN+SOC single point with band energies (15 atoms, 16 k-points, with a search for the band edges over many further k-points): 15 s on 16 vCPUs (Intel Xeon).", "Together these used 17 vCPU-minutes."]}}